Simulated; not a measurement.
{"formula": "Pd3Cu2Au6", "space_group": "P-1", "property": "orbital make-up of the electronic states", "method": {"name": "r²SCAN, with Löwdin's projections of the states", "program": "our DFT code", "known_error": "In our tests on 61 crystals, our DFT code and VASP agreed within 0.05 eV on a centre and 1 point on a share nine times in ten, but another choice of orbitals often changes a share by 10 to 60% of itself, and typically moves a centre by 0.1 eV, or by 0.3 for an early metal's d and 0.7 for a metal's p."}, "notes": ["Our DFT code projects the states on free atoms' orbitals, made orthogonal by Löwdin's method, and our own script averages over energy, so counts and shares are approximate.", "A shell's centre is the mean energy of the middle 80% of its filled states, over all its element's atoms, and its marks are the means around their 10% and 90% points. Its count includes its share of the bonds, so a formally empty shell has one too.", "Energies are from the Fermi level, and states are counted down to −12 eV. A shell may have gaps between its marks, so its centre is a mean and needn't be a level. Weight in a distant band can pull a mark far out, and the centre too.", "Densities of states are of both spins, and are converged to about 5%, except beside narrow peaks and in dips. Those at the Fermi level are averaged over about 0.1 eV, so beside a steep edge they take in its tail.", "These states are calculated without spin–orbit coupling, which would split Au 5d."], "caution": "Some of these results are doubtful; see the notes after them.", "values": {"filled_shells": {"Pd 4d": {"electrons_per_atom": 9.5, "centre_eV": -2.27, "lower_mark_eV": -4.9, "upper_mark_eV": -0.8}, "Cu 3d": {"electrons_per_atom": 9.8, "centre_eV": -2.17, "lower_mark_eV": -3.7, "upper_mark_eV": -1.2}, "Au 5d": {"electrons_per_atom": 9.7, "centre_eV": -4.35, "lower_mark_eV": -6.2, "upper_mark_eV": -1.9}}, "states_at_the_fermi_level_per_eV_per_atom": 0.29, "mean_states_per_eV_per_atom_in_ranges_from_the_fermi_level": {"−1.5 to 0 eV": 1.14, "−0.3 to 0 eV": 0.31, "0 to 0.3 eV": 0.28, "0 to 1.5 eV": 0.28}, "shares_at_the_fermi_level_percent": {"Pd 4d": 31, "Au 5d": 16, "Cu 3d": 6, "the rest": 47}, "states_at_the_fermi_level_per_eV_per_atom_of_its_element": {"Pd 4d": 0.32, "Cu 3d": 0.092, "Au 5d": 0.086}}, "structure": {"cell": {"a": 4.884, "b": 6.218, "c": 6.333, "alpha": 107.71, "beta": 97.06, "gamma": 104.15}, "sites": [["Pd", "1a", 0, 0, 0], ["Pd", "2i", 0.2768, 0.1033, 0.4557], ["Cu", "2i", 0.3634, 0.4525, 0.2774], ["Au", "2i", 0.089, 0.3618, 0.8176], ["Au", "2i", 0.1886, 0.7243, 0.6332], ["Au", "2i", 0.4571, 0.8128, 0.0927]], "relaxed_in": "r²SCAN", "starting_structure": "a calculated one from the Alexandria database"}, "ground_state": {"method": "r²SCAN", "program": "our DFT code", "energy_above_hull_meV_per_atom": 30, "magnetic_order": "none"}, "notes_on_the_results": {"notes": ["Within 1.5 eV of the Fermi level the density of states, per eV and atom and averaged over about 0.1 eV, is highest (2.06) at the lower end of that range. Within 1.5 eV of the Fermi level it is lowest (0.26) at the upper end of that range.", "The rest of the states lies in shells that aren't named, such as most elements' outer s, or in no orbital, as between the atoms. At the Fermi level it is so large that the named shells are a poor description. Most metals' empty p shells aren't projected on, so their neighbours' counts and shares take in part of that weight."]}, "run_times": {"this_property": ["Our DFT code, r²SCAN single point with density of states (11 atoms, 336 k-points, 1,848-point k-mesh for the density of states): 1.8 min on 16 vCPUs (AMD EPYC)."]}}